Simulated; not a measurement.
{"step": "NH3* → NH2* + H*", "covered_by": "N*, 6 in the cell, or 6.0 a nm²", "face": "Rh(111)", "about": "Part of a network of reactions for the thermal atomic layer deposition of Rh on itself. The slab was cut from the crystal at rev-vdW-DF2's lattice (a = 3.811 Å), and is 6.6 Å thick, with its lowest 50% of atoms held. In rev-vdW-DF2's tests of this slab with Cl, CO and an adatom, a finer k-mesh than the energies' moved an energy of adsorption by up to 0.01 eV (0.6%), a wider cell (where the site was the same) by 0.04 eV (2.1%), and more held layers by 0.06 eV (3.0%), where the percentages are of those energies' mean size. The clean slab has no moment in rev-vdW-DF2, but r²SCAN+rVV10 has a magnetic state that is 3 meV an atom lower, which isn't used.", "method": "Plane-wave PAW DFT in our DFT code. rev-vdW-DF2 made the structures and vibrations, from starts that learned potentials proposed, and r²SCAN+rVV10, optB88-vdW and RPBE are single points on those structures. optB88-vdW is close kin to rev-vdW-DF2, so their agreement shows little. RPBE has no dispersion, so it binds large fragments too weakly, to the slab and to each other. A star marks what is adsorbed. Energies are electronic, with no zero-point energy unless they say so. PET-MAD ran with D3 dispersion. The slab is Rh64, with its lowest 32 atoms held, in a cell of 1.01 nm² by 22.5 Å, with a dipole correction. Its k-mesh is 2×2 shifted for structures and 3×3 shifted for energies, which are extrapolated from a Gaussian smearing of 0.2 eV. Each energy had a search for lower electronic states. rev-vdW-DF2's also tested for a magnet, and the other methods have spin only where it found one. In a bond or a structure the slab's atoms are marked (s) and the layer's (l), and z is from the slab's highest atom under the layer alone. Atoms count as bonded within 1.22 times the sum of their covalent radii plus 0.1 Å, and hollows of different stacking aren't told apart. Wavenumbers are with the slab held still, so by the reduced mass the stretch of a bond to one of its atoms is too low, by up to about half where that atom is much the lighter. The layer is held still too, so the stretch of a heavy atom's bond to one of its light atoms can be several times too low. The layer's copies are spectators, and whatever the equation names is added to them. Every structure has that same count, which stay whole on the slab but are arranged anew, and its energy is taken against the layer alone, as its own search arranged it, which needn't be the lowest way. What is added can squeeze the spectators into the rest of a small cell, which can cost more than on a wide face at this coverage. Only a metal atom that is added, bare or in a complex, may bond to spectators, and not if one of its ligands is their like. Any other bond to one counts as another species, and so as another step. Whether such a layer would form, or last at a process's temperature, isn't tested here. Each reactant and product is at its lowest found, in a cell of its own with the whole layer.", "the_layer_alone_in_rev-vdW-DF2": {"copies_by_their_bonds": {"N to 3 Rh": 6}}, "search": "The learned potential PET-MAD began 18 scans and 40 guesses with the bonds half made, tried tops in 112 further arrangements of the spectators, and refined the lowest. DFT tried 3 of its lowest paths, and a lower one may exist. Moves between sites, of the spectators too, are taken to be faster than the step.", "known_errors": ["Against 15 barriers of small molecules on Ru, Rh, Ir and NiAl, derived from measurements (three are those of functionals that match molecular beams, one of them RPBE), the mean absolute error was 0.41 eV (46% of the mean size) in rev-vdW-DF2, 0.50 (55%) in r²SCAN+rVV10, 0.35 (39%) in optB88-vdW and 0.16 (18%) in RPBE. On average rev-vdW-DF2 put the 7 from the gas 0.56 eV (77%) too low, the 5 splittings on the surface 0.29 eV (31%) too low and the 3 recombinations 0.28 eV (22%) too high. In rev-vdW-DF2, 29 differences between them of over 0.2 eV (0.87 on average) were 58% off, and 86% had the right sign. So rev-vdW-DF2 missed our pass mark (0.2 eV and 25%, with differences under 50% off and 85% right in sign). RPBE met it. Trends between faces are barely tested. No measured case had a halogen, a precursor or a large ligand, or was on Mo or a silicide.", "That check is of clean faces. Among spectators only two values were checked, water's binding among O on Ru and CO's barrier to burning among O on Rh (with 0.44 of a layer, against the measured 0.5), and the mean absolute error was 0.18 eV (20% of the mean size) in rev-vdW-DF2, 0.33 (37%) in r²SCAN+rVV10, 0.18 (21%) in optB88-vdW and 0.27 (30%) in RPBE. These are too few for a pass.", "A lower arrangement may exist. A fragment that is no step's reactant has seldom had such a start.", "Of 161 random states and tops on covered faces, a search twice as long from another seed found one lower by over 0.1 eV for 29 (18%), by 1.12 eV at most, and only a higher one for 25. It found one for 1 of the 2 that had none.", "In 14 random cases with no spin in the narrower cells, VASP's r²SCAN+rVV10 gave the saddles' heights over their two ends within 0.008 eV of this program's on average (1.0% of their mean size), and 0.04 eV at worst."], "outcome": "The top is a saddle that was converged on DFT's forces, with a negative curvature along its mode. DFT relaxations from its two sides gave the structures before and after it. Those could stop at 0.05 eV/Å, so either may be a shelf and no true minimum.", "top_above_the_reactants_eV": {"covered": {"rev-vdW-DF2": 1.8, "r²SCAN+rVV10": 1.89, "optB88-vdW": 1.86, "RPBE": 1.9, "range": "0.10 eV, 5% of their mean size (0.09 eV without RPBE)"}, "clean": {"rev-vdW-DF2": 1.37, "r²SCAN+rVV10": 1.38, "optB88-vdW": 1.42, "RPBE": 1.52}}, "top_above_the_free_molecule_eV": {"covered": {"rev-vdW-DF2": 0.4, "r²SCAN+rVV10": 0.34, "optB88-vdW": 0.47, "RPBE": 1.12, "range": "0.78 eV, 134% of their mean size (0.13 eV without RPBE)", "signs": "agree"}, "clean": {"rev-vdW-DF2": 0.23, "r²SCAN+rVV10": 0.12, "optB88-vdW": 0.29, "RPBE": 0.93}}, "top_above_the_products_eV": {"covered": {"rev-vdW-DF2": 1.05, "r²SCAN+rVV10": 1.16, "optB88-vdW": 1.06, "RPBE": 1.06, "range": "0.11 eV, 10% of their mean size (0.11 eV without RPBE)"}, "clean": {"rev-vdW-DF2": 1.23, "r²SCAN+rVV10": 1.33, "optB88-vdW": 1.24, "RPBE": 1.22}}, "reaction_energy_eV": {"covered": {"rev-vdW-DF2": 0.75, "r²SCAN+rVV10": 0.73, "optB88-vdW": 0.81, "RPBE": 0.84, "range": "0.11 eV, 14% of their mean size (0.08 eV without RPBE)", "signs": "agree"}, "clean": {"rev-vdW-DF2": 0.13, "r²SCAN+rVV10": 0.05, "optB88-vdW": 0.19, "RPBE": 0.29}}, "rise_of_the_top_from_the_clean_face_eV": {"rev-vdW-DF2": 0.17, "r²SCAN+rVV10": 0.23, "optB88-vdW": 0.17, "RPBE": 0.19, "range": "0.06 eV, 32% of their mean size (0.06 eV without RPBE)", "signs": "agree"}, "rates": {"about": "By transition-state theory, at kT/h over the highest in free energy of the top and the two sides, with no tunnelling, diffusion or count of equivalent paths. Where two fragments meet, a constant is per site, and is to be multiplied by both coverages. The adsorbate's atoms vibrate harmonically on a rigid slab, with imaginary modes and those under 50 cm⁻¹ raised to that, which understates the entropy of what is loosely bound. They leave out the layer's own vibrations and the entropy of its arrangements.", "°C": [200, 300, 400], "forward": {"rev-vdW-DF2_zero_point_change_to_the_top_eV": -0.29, "rev-vdW-DF2_prefactor_over_the_top_at_300_°C_per_s": "8.0e+12", "log10_rate_constant_per_s": {"rev-vdW-DF2": [-3.3, -0.4, 1.7], "r²SCAN+rVV10": [-4.2, -1.1, 1.0], "optB88-vdW": [-4.0, -1.0, 1.2], "RPBE": [-4.4, -1.3, 0.9], "range": [1.1, 0.9, 0.8], "range_without_RPBE": [0.9, 0.7, 0.7]}}, "backward": {"rev-vdW-DF2_zero_point_change_to_the_top_eV": -0.13, "rev-vdW-DF2_prefactor_over_the_top_at_300_°C_per_s": "5.2e+13", "log10_rate_constant_per_s": {"rev-vdW-DF2": [3.8, 5.6, 6.9], "r²SCAN+rVV10": [2.6, 4.6, 6.1], "optB88-vdW": [3.7, 5.5, 6.9], "RPBE": [3.7, 5.5, 6.9], "range": [1.2, 1.0, 0.8], "range_without_RPBE": [1.2, 1.0, 0.8]}}, "from_the_gas": {"about": "Of an ideal gas that is trapped at every collision, and then either leaves or takes this step, on 15 sites a nm². It assumes a free way to where the path begins, which may be a ready hole in the layer, so the real chance may be orders of magnitude lower.", "collisions_per_site_and_s_at_10_Pa": [20000.0, 18000.0, 16000.0], "log10_chance_per_collision_if_the_way_in_is_free": {"rev-vdW-DF2": [-5.5, -4.9, -4.5], "r²SCAN+rVV10": [-4.8, -4.4, -4.0], "optB88-vdW": [-6.1, -5.4, -4.9], "RPBE": [-13.0, -11.1, -9.8], "range": [8.2, 6.7, 5.8], "range_without_RPBE": [1.3, 1.0, 0.9]}}}, "in_rev-vdW-DF2": {"apart": {"NH3*": "N to 1 Rh", "H*": "H to 3 Rh", "NH2*": "N to 2 Rh"}, "along_the_path": {"before": {"eV_against_the_top_on_the_structures_mesh": -1.74, "parting_N1–H4_Å": 1.02, "bonded": "N to 1 Rh"}, "top": {"eV_against_the_top_on_the_structures_mesh": 0.0, "parting_N1–H4_Å": 1.75, "bonded": "N to 1 Rh; H to 2 Rh"}, "after": {"eV_against_the_top_on_the_structures_mesh": -0.86, "parting_N1–H4_Å": 2.79, "bonded": "N to 2 Rh; H to 3 Rh"}}, "at_the_top": {"bonds_to_the_slab_Å": {"N1–Rh(s)": [1.99], "H4–Rh(s)": [1.84, 1.86]}, "own_bonds_Å": {"N1–H2": 1.02, "N1–H3": 1.02}, "bader_charge_e": -0.11, "bader_charges_e": {"N1": -0.95, "H2": 0.38, "H3": 0.39, "H4": 0.06}, "work_function_eV": {"the_layer_alone": 6.04, "with_it": 5.59}, "wavenumbers_cm-1": "810i 153 161 313 377 491 514 724 922 1440 3360 3490", "to_the_nearest_spectators_Å": ["H3–N(l) 2.68", "H4–N(l) 2.91", "H4–N(l) 2.97"], "structure_Å": "N1 0.00 0.00 1.79; H2 0.33 0.80 2.34; H3 -0.68 -0.58 2.30; H4 1.36 -0.82 1.05; Rh(s) -0.21 0.18 -0.18; Rh(s) 1.12 -2.16 -0.18; Rh(s) 2.46 0.06 -0.17; N(l) -2.83 -1.38 0.92; N(l) 0.99 -3.71 0.92; N(l) 3.85 0.78 0.92"}}, "run_times": ["a search for a fragment's layers with the learned potential PET-MAD (84 atoms): 974 s on 16 vCPUs (AMD EPYC).", "anneals by molecular dynamics, and relaxations with a learned potential, and not DFT (70 atoms): 98 s on one shared H100.", "relaxations with a learned potential, and not DFT (70 atoms): 1 s on one shared H100.", "rev-vdW-DF2 relaxation of a slab in our DFT code, 5 runs (70 atoms): 39 to 92 s each on 16 vCPUs (AMD EPYC, Intel Xeon).", "rev-vdW-DF2 single point on a slab in our DFT code, with a search for lower electronic states, 3 runs (70 to 74 atoms): 51 to 806 s each on 16 vCPUs (AMD EPYC, Intel Xeon).", "a search for a fragment's poses with the learned potential PET-MAD (68 atoms): 59 s on 16 vCPUs (AMD EPYC).", "a search for a step's saddles with the learned potential PET-MAD, 2 runs (68 to 74 atoms): 623 to 921 s each on 16 vCPUs (AMD EPYC).", "a search for a fragment's poses among spectators with the learned potential PET-MAD (74 atoms): 240 s on 16 vCPUs (Intel Xeon).", "rev-vdW-DF2 search for a saddle and its ends in our DFT code, with the learned potential PET-MAD choosing the steps (74 atoms): 735 s on 16 vCPUs (AMD EPYC).", "r²SCAN+rVV10 single point on a slab in our DFT code, with a search for lower electronic states, 2 runs (70 to 74 atoms): 325 to 575 s each on 16 vCPUs (Intel Xeon).", "optB88-vdW single point on a slab in our DFT code, with a search for lower electronic states, 2 runs (70 to 74 atoms): 51 to 160 s each on 16 vCPUs (AMD EPYC, Intel Xeon).", "RPBE single point on a slab in our DFT code, with a search for lower electronic states, 2 runs (70 to 74 atoms): 36 to 102 s each on 16 vCPUs (AMD EPYC, Intel Xeon).", "rev-vdW-DF2 force constants of an adsorbate by finite differences in our DFT code (74 atoms): 307 s on 16 vCPUs (AMD EPYC)."]}